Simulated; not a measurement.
{"formula": "AgAuAl", "space_group": "Cmcm", "property": "plasma frequency and Fermi velocity", "method": {"name": "r²SCAN", "program": "The DFT code and BoltzTraP2 26.3.1", "known_error": "In our tests on 28 metals, its plasma frequencies missed the measured ones by 13% in the median and were mostly too high, most of all in the magnets Fe and FeSn, at 1.7 and 2.6 times the measured."}, "notes": ["BoltzTraP2 interpolated the bands from 342 irreducible k-points. The sums over the Fermi surface are at 300 K, without spin–orbit coupling. The plasma frequency is Drude's, unscreened. All electrons are taken to have one mean free path λ, which isn't calculated. Correlations that make electrons heavier are left out."], "values": {"plasma_frequency_eV": 7.53, "rms_fermi_velocity_1e5_m_per_s": 12.6, "resistivity_times_mean_free_path_1e-16_ohm_m2": 11.3, "lowest_plasma_frequency_eV": 6.85, "highest_plasma_frequency_eV": 7.88, "resistivity_times_mean_free_path_along_best_axis_1e-16_ohm_m2": 10.1, "resistivity_times_mean_free_path_along_worst_axis_1e-16_ohm_m2": 13.9}, "structure": {"cell": {"a": 4.199, "b": 11.105, "c": 4.283}, "sites": [["Ag", "4c", 0, 0.081, 0.25], ["Au", "4c", 0, 0.3878, 0.25], ["Al", "4c", 0, 0.7494, 0.25]], "relaxed_in": "r²SCAN", "starting_structure": "a calculated one from the Alexandria database"}, "ground_state": {"method": "r²SCAN", "program": "dft", "energy_above_hull_meV_per_atom": 57, "magnetic_order": "none"}, "notes_on_the_results": {"notes": ["The plasma frequency is 7.88 eV along c, 7.82 along a and 6.85 along b, with a root mean square of 7.53. On their own k-mesh, these sums have 0.23 states per eV and atom at the Fermi level.", "The resistivity times λ is 10.1 × 10⁻¹⁶ Ω m² along c, 10.6 along a and 13.9 along b, with a harmonic mean of 11.3."]}, "run_times": {"this_property": ["r²SCAN single point with band energies (6 atoms, 480 k-points, bands at 150 k-points): 16 s on 4 vCPUs (AMD EPYC).", "r²SCAN single point with band energies, 2 runs (6 atoms, 480 k-points): 8 s (bands at 342 k-points) and 10 s (bands at 320 k-points) on 16 vCPUs (AMD EPYC).", "BoltzTraP2, band interpolation and Boltzmann transport, 2 runs (6 atoms): 9 s (3 bands, 150 irreducible k-points) and 9 s (4 bands, 342 irreducible k-points) on 4 vCPUs (AMD EPYC).", "Together these used 7.1 vCPU-minutes."]}}